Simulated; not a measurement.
{"formula": "CaYCuSe2S", "space_group": "Cmcm", "property": "spin–orbit splittings at the band edges", "method": {"name": "r²SCAN with spin–orbit coupling", "program": "dft", "known_error": "In our tests on 11 semiconductors with no atom heavier than tellurium, r²SCAN's split-off energies were typically 5% under the measured ones (in Carrier and Wei, arXiv:cond-mat/0403409), while its gaps are usually too narrow, and its spin splittings have had only one test against measurement (Sakano et al., arXiv:1205.3005)."}, "notes": ["The bands, and so the gap, were made self-consistent with spin–orbit coupling, with no atom moved.", "The crystal has an inversion, which with time reversal keeps every level twofold, so no band's spins are split.", "Coordinates of k are in the reciprocal axes of the conventional cell.", "The remaining notes are on the crystal's structure and ground state.", "r²SCAN puts Cu's and Ag's filled d levels too high, so such a compound's gap is typically 0.6 to 1.1 eV too narrow, and can close."], "structure": {"cell": {"a": 3.955, "b": 12.994, "c": 10.314}, "sites": [["Ca", "4c", 0, 0.2578, 0.25], ["Y", "4a", 0, 0, 0], ["Cu", "4c", 0, 0.5211, 0.25], ["Se", "8f", 0, 0.3546, 0.5721], ["S", "4c", 0, 0.92, 0.25]], "relaxed_in": "r²SCAN", "starting_structure": "a calculated one from the Open Quantum Materials Database"}, "values": {"r²SCAN_gap_without_the_coupling_eV": 1.33, "r²SCAN_gap_with_the_coupling_eV": 1.3, "valence_top_at": "Γ", "conduction_bottom_at": "zone-boundary point k = (0, 1, 0)", "valence_split_off_energy_eV": 0.11, "valence_spin_splitting_meV": 0, "valence_spin_splitting_coefficient_α_eV_Å": 0, "conduction_spin_splitting_meV": 0, "conduction_spin_splitting_coefficient_α_eV_Å": 0}, "ground_state": {"method": "r²SCAN", "program": "dft", "energy_above_hull_meV_per_atom": 1, "magnetic_order": "none"}, "notes_on_the_results": {"notes": ["Without the coupling, the valence edge at Γ has three levels within 144 meV. With it, the second pair of levels there lies 66 meV lower than the first, and the third 189 meV lower. That fits one threefold level which the crystal field has split, with a split-off energy of 108 meV, though the levels' orbitals weren't examined.", "Without the coupling, the conduction edge isn't a threefold level that lies clear of the other bands, so it gets no split-off energy."]}, "run_times": {"this_property": ["r²SCAN+SOC single point with band energies (12 atoms, 48 k-points, with a search for the band edges over many further k-points): 18 s on 16 vCPUs (AMD EPYC)."]}}